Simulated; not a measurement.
{"film": "Mo", "face": "Mo(110)", "precursor": "MoCl5", "co_reactants": ["O2", "NH3"], "about": "A calculated cycle of thermal atomic layer deposition (ALD), in growth on one face of the film itself, so it says nothing of nucleation on another material. Its values are calculated, and use a measurement only where they say so. The precursor and the process may never have been tried, and volatility wasn't calculated. * marks an adsorbed species, (g) a gas and (s) a solid. Formulas show which atoms are joined, and no multiple bonds.", "caveat": "In rev-vdW-DF2's tests of this slab with Cl, CO and an adatom, a finer k-mesh than the energies' moved an energy of adsorption by up to 0.03 eV (1.5%), a wider cell (where the site was the same) by 0.02 eV (0.8%), and more held layers by 0.02 eV (0.9%), where the percentages are of those energies' mean size.", "series": ["Thermal ALD on Mo(110) with O2 and then NH3, in which the metal's precursor changes", "Thermal ALD on Mo(110) from MoCl5, in which the co-reactant changes", "Thermal ALD from MoCl5 and O2 and then NH3, in which the film or its face changes"], "conditions": "MoCl5 at 10 Pa for 2 s, then O2 at 100 Pa for 10 s, then NH3 at 100 Pa for 10 s, each followed by 5 s in vacuum.", "method": {"slab": "The slab was cut from the crystal at rev-vdW-DF2's lattice (a = 3.149 Å), and is 6.7 Å thick, with its lowest 50% of atoms held.", "dft": "Plane-wave PAW DFT in our DFT code. Each adsorbed fragment and each step was calculated alone on a slab about 11 to 14 Å wide. Learned potentials proposed poses and paths, and rev-vdW-DF2 gave the structures and the adsorbates' harmonic vibrations. r²SCAN+rVV10, optB88-vdW and RPBE are single points on those. optB88-vdW is close kin to rev-vdW-DF2, so their agreement shows little. RPBE has no dispersion, and can leave a molecule unbound on those structures, which acts as a false barrier to its landing, so its kinetics means little for bulky precursors.", "network": "The steps were listed by rule: the loss of each ligand, the scissions of small fragments, chosen transfers of H and of ligands, and the ways to volatile products. A step outside that list may be faster. A metal complex or silane that any of our cycles doses is taken only in the pose in which it lands, even where a step makes it on the face. Some have a form that is lower by 0.2 to about 2 eV, so such a step can be far too slow.", "rates": "Harmonic transition-state theory, on the adsorbates' own modes less a saddle's lowest, with those under 50 cm⁻¹ raised to that, and ideal gases with their full entropy. There's no tunnelling, and equivalent paths count once. Diffusion and a molecule's landing in its adsorbed state are assumed to have no barrier. An atom joins or leaves a solid, with no barrier, as a bare adatom. On a flat face a lone one usually lies well above the solid, so the last ligand may leave more easily at a real step or island. A metal atom can also do so with one of the face's O, as at a kink, and in a further run with one halogen. Either can give etching, which may or may not be real. Where DFT's layers of a compound film's own elements, or of Al or Zn, gather into islands, atoms also pass straight between those and the solids, which can speed etching as well as growth, though a step's values are a lone adatom's. Other atoms first have to leave theirs.", "simulation": "Our own mean-field rate equations, with 15 sites a nm² and nothing fitted to measurements, ran from the clean face for up to 100 cycles. Residues can go on building up for thousands, so even a growth that isn't marked as still changing may later fall, or stop. By-products never return, one with a metal, Si or B but no C or H leaves no faster than its vapour pressure in that functional allows (where it isn't also a reactant, and the calculated solids and 100 Pa of O2 can make it up; RPBE's is often many powers of ten above the others', and can give false etching), and the face keeps its structure. In a cycle, residues stay on top and block the face, and a solid that their chemical potentials favour is only noted. The precursor was also run by itself, on the steps that all its cycles on this face share, and once more with its metal's carbides, nitrides, oxides and phosphides free to grow and one atomic layer of the film within reach. Any carbon of its own can also become graphite, with no barrier, in a third such run, and in no other. In those three its own O, and its N except on a nitride, are crowded as its other fragments are. No other solid has a surface of its own, so the model can miss the growth of an oxide that ends a real window. The cycles ended sooner only where they repeated exactly, or were very slow to integrate. Any others are marked as still changing if their deposit varied by over 5% plus 0.005 atoms a nm² in the last 30, unless they swing. A swing's mean can depend on the time steps. Bare foreign adatoms that are under 1e-20 a site name no solid, unless the face also holds islands of them, or bare carbon chains.", "crowding": "A fragment's binding weakens as in DFT's layers of it, or of one with the same two or more atoms other than H, and steeply beyond the densest, which a small cell can make too sharp for a large ligand. Any other, and NH3, is raised by the layer's spreading pressure times its van der Waals footprint, and if it's volatile by at most its binding. Any attraction in DFT's layers is left out, unless single atoms gather into islands. A gas with a calculated vapour pressure counts as volatile above 1e-4 Pa, a sharp switch that can itself start or stop the growth. Only this cycle's own layers lend their curves, so another cycle on this face may crowd the same fragment differently. A molecule that may lie on top of the layer takes almost no room, so one that evaporates slowly can pile up past a layer. A metal complex's saddle is raised as its reactants are, and any other by the mean of its two sides. There are no hydrogen bonds between unlike species, so NH3 and H2O are hindered too much. In 5678 of our rev-vdW-DF2 calculations of a fragment or a saddle in a layer of another, made after this rule was chosen, the mean rise was 0.52 eV, and 0.80 eV by this rule, whose mean error was 0.50 eV (77% of the rises' mean size). 40% of those layers were of O, CO, Cl or F, and 75% on pure metals. A full layer can jam, since a step's products need their whole size in it, which can give a false lack of growth. Growth can be very sensitive to those sizes: making one residue 7% smaller cut one cycle's a hundredfold, and giving fragments that differ only in H their own sizes, in place of one, moved some onsets by over 200 K, in several functionals alike. The model also assumes that H crowds only H, that bare metal atoms crowd only each other, that a co-reactant's own O, N, halogen, Si, B, Al or Zn species crowd only each other (but for O beside a halide or oxide precursor), and that all the rest crowd each other. In DFT's layers those groups do crowd each other. The assumption stands in for a real layer's defects and for reactions on top of it, so the groups' amounts can add up to more than a real face holds. One further run has a single group."}, "checks_against_measurements": ["This model missed our pass mark against published processes (70% of each outcome right, and temperatures within 50 K, better than guessing their median and 75% in order). So did an earlier version, whose cases guided its changes. It ran at its own doses, on flat faces, and is fitted to no case, but wasn't built blind to any. Growth counted, self-limited or not, at any temperature that the paper tried, unless one foreign solid stayed favoured. The figures are rev-vdW-DF2's. Its new cases are too few for a pass. Of 6 processes that grew the metal, it grew it in 3, but all of those are just old cases with one more dose. In 6 that grew an oxide or a nitride, it grew no metal, but nothing else either. For 7 precursors, its temperatures of decomposition were a mean 219 K from the published ones (42% of the absolute temperature; +162 K with its sign), or 120 K (23%; +40 K) if their carbon can become graphite, against 85 K for guessing their median. Many of the published ones are only upper bounds, and one is disputed. On the old cases, which are no test of the changes, it grew the metal in 19 of the 24 that did (RPBE in 4, and rev-vdW-DF2 in 2 if every adsorbate crowds every other), and wrongly in 3 of the 11 that didn't. It was off by 78 K (16%; +58 K) in 18 lowest reported temperatures of growth, against 47 K for guessing, and by 267 K (50%; +255 K) in 8 of decomposition, or 126 K (24%; +37 K) with graphite, against 86 K. Temperatures outside 50 to 650 °C count as those ends, and without graphite 9 of the 15 precursors didn't decompose below 650 °C. Most of the processes that grew the metal burn the ligands of Ru, Rh or Ir, and none confirms the model's growth from a chloride, or of a silicide or an aluminide.", "Against the tabulated enthalpies of 26 whole reactions of 12 precursors (halides, carbonyls and RuO₄), for each molecule of precursor, the mean absolute error was 1.57 eV (47% of the mean size) in rev-vdW-DF2, 1.59 (47%) in r²SCAN+rVV10, 1.94 (57%) in optB88-vdW and 1.76 (52%) in RPBE. Every one was too far uphill in every method, so the methods' spread doesn't show this error. VASP repeated three of them in all but RPBE, and was a further 0.05 to 0.36 eV uphill (2% to 13% of the error). In rev-vdW-DF2, 93 differences between them of over 0.3 eV (5.1 on average) were 15% off, and 95% had the right sign. So rev-vdW-DF2 missed our pass mark (0.5 eV and 15%). For 3 that burn two precursors' ligands, the mean absolute error was 5.53 eV (8.9% of the mean size) in rev-vdW-DF2, 4.46 (7.1%) in r²SCAN+rVV10, 5.67 (9.1%) in optB88-vdW and 4.88 (7.8%) in RPBE. So rev-vdW-DF2 missed our pass mark (the same).", "Against 15 barriers of small molecules on Ru, Rh, Ir and NiAl, derived from measurements (three are those of functionals that match molecular beams, one of them RPBE), the mean absolute error was 0.41 eV (46% of the mean size) in rev-vdW-DF2, 0.50 (55%) in r²SCAN+rVV10, 0.35 (39%) in optB88-vdW and 0.16 (18%) in RPBE. On average rev-vdW-DF2 put the 7 from the gas 0.56 eV (77%) too low, the 5 splittings on the surface 0.29 eV (31%) too low and the 3 recombinations 0.28 eV (22%) too high. In rev-vdW-DF2, 29 differences between them of over 0.2 eV (0.87 on average) were 58% off, and 86% had the right sign. So rev-vdW-DF2 missed our pass mark (0.2 eV and 25%, with differences under 50% off and 85% right in sign). RPBE met it. Trends between faces are barely tested. No measured case had a halogen, a precursor or a large ligand, or was on Mo or a silicide.", "Against 9 binding energies of H, O and small molecules on Ru, Rh and Ir, derived from measurements, the mean absolute error was 0.33 eV (29% of the mean size) in rev-vdW-DF2, 0.49 (43%) in r²SCAN+rVV10, 0.33 (29%) in optB88-vdW and 0.29 (25%) in RPBE. In rev-vdW-DF2, all of them were too strong. RPBE's error is mostly that of NH₃ and two alkanes, which it binds too weakly or not at all. In rev-vdW-DF2, 7 differences between them of over 0.2 eV (0.61 on average) were 25% off, and 100% had the right sign. So rev-vdW-DF2 missed our pass mark (0.2 eV and 25%, with differences under 50% off and 85% right in sign). Trends between faces are barely tested. No measured case had a halogen, a precursor or a large ligand, or was on Mo or a compound."], "this_network": {"fragments": 35, "steps": {"with a saddle": 45, "with no saddle on their lowest proposed path": 4, "with an estimated top": 3, "dropped, since a fragment of theirs falls apart by itself": 2, "left out for want of a value": 1}, "layers": 9, "left_out": ["MoCl* + H* → Mo* + HCl*"]}, "how_steps_are_given": "Each functional's list is the reaction energy and the barrier (electronic, in eV), and log10 of the rate constant per second at 200, 300 and 400 °C. All are for the bare face, and count from reactants that lie apart, so crowding changes them. A rate is the constant times each reactant's coverage, and a landing's is for one site at its dose's pressure. The bonds and the prefactor are rev-vdW-DF2's, and the prefactor goes with the electronic barrier at 300 °C. The lists of fastest steps rank only scissions, chosen transfers and desorption, and not additions or most other reverse steps, which may be faster.", "cycle": {"simulation": "rev-vdW-DF2's at 400 °C", "outcome": "no growth of Mo, with solid MoO2 favoured", "route": "A closed route for one unit of film, which doesn't run at any useful rate. It's pieced together from the commonest steps in any of that simulation's cycles, with a preference for taking up a co-reactant and for ordinary by-products. On balance this route takes up no O2.", "net": {"reaction": "MoCl5(g) + 5/3 NH3(g) → Mo(s) + 5/6 N2(g) + 5 HCl(g)", "electronic energy, and free energy at 200, 300 and 400 °C with each gas at 1 bar, in eV": {"rev-vdW-DF2": [2.07, -0.35, -0.75, -1.16], "r²SCAN+rVV10": [2.43, 0.01, -0.4, -0.8], "optB88-vdW": [2.31, -0.11, -0.51, -0.92], "RPBE": [1.83, -0.6, -1.0, -1.4]}, "agreement": "The functionals agree on the sign at 300 °C, where they differ by up to 0.60 eV, or 90% of its mean size.", "by_other_methods": {"about": "Enthalpy at 298 K, partly from measurement. The gases and the solid's free atoms are in each method, in Gaussians, with rev-vdW-DF2's vibrations. The atoms condense by their elements' measured enthalpies of sublimation (CRC Handbook, 2000), and a compound forms from its elements in rev-vdW-DF2. It has no spin–orbit coupling, whose lowering of a heavy atom would put deposition further downhill. No rate or simulation uses it. Against the tabulated enthalpies of 12 reductions of gaseous halides and oxides by H₂, the mean absolute error was 0.46 eV (20% of the mean size) in ωB97M-V, 0.55 (23%) in ωB97M(2) and 0.35 (15%) in CCSD(T). So ωB97M-V missed our pass mark (0.5 eV and 15%). On the 26 reactions by which the slabs' methods were checked, the mean absolute error was 0.72 eV (21% of the mean size) in ωB97M-V, 0.85 (25%) in ωB97M(2) and 0.32 (9.4%) in CCSD(T). On the 3 that burn ligands, the mean absolute error was 1.68 eV (2.7% of the mean size) in ωB97M-V, 1.68 (2.7%) in ωB97M(2) and 0.32 (2.1%) in CCSD(T) (on the 1 that gave a value). No scored case had Rh or Ir.", "enthalpy_at_25_°C_eV": {"CCSD(T)": -0.19, "ωB97M-V": -0.15, "ωB97M(2)": 0.19}}}, "doses": [{"dose": "MoCl5", "sum": "MoCl5(g) + 5 H* → Mo(s) + 5 HCl(g)", "steps": [{"step": "MoCl5(g) → MoCl5*", "rev-vdW-DF2": [-6.33, 0.0, 3.7, 3.6, 3.6], "r²SCAN+rVV10": [-6.95, 0.0, 3.7, 3.6, 3.6], "optB88-vdW": [-6.17, 0.0, 3.7, 3.6, 3.6], "RPBE": [-4.09, 0.0, 3.7, 3.6, 3.6]}, {"step": "MoCl5* → MoCl2* + 3 Cl*, with no saddle by assumption", "note": "Many starts of MoCl5* fell apart as they relaxed on the learned potential PET-MAD, so the simulation lets it split and rejoin with no saddle, beside any path that has one. DFT didn't test that.", "reaction_energy_eV": {"rev-vdW-DF2": -2.35, "r²SCAN+rVV10": -2.27, "optB88-vdW": -2.41, "RPBE": -2.51}}, {"step": "MoCl2* → MoCl* + Cl*", "rev-vdW-DF2": [0.04, 0.38, 8.8, 9.5, 10.0], "r²SCAN+rVV10": [-0.01, 0.35, 9.1, 9.8, 10.2], "optB88-vdW": [0.06, 0.4, 8.6, 9.3, 9.9], "RPBE": [0.11, 0.49, 7.7, 8.6, 9.2], "bonds_at_the_saddle": "Mo–Cl 2.88 Å", "log10_prefactor": 12.8}, {"step": "MoCl* → Mo* + Cl*", "rev-vdW-DF2": [-0.3, 0.09, 11.7, 11.9, 12.0], "r²SCAN+rVV10": [-0.32, 0.08, 11.8, 12.0, 12.1], "optB88-vdW": [-0.28, 0.09, 11.7, 11.9, 12.0], "RPBE": [-0.19, 0.14, 11.2, 11.5, 11.6], "bonds_at_the_saddle": "Mo–Cl 2.72 Å", "log10_prefactor": 12.7}, {"step": "Mo* → Mo(s)", "reaction_energy_eV": {"rev-vdW-DF2": -1.12, "r²SCAN+rVV10": -1.18, "optB88-vdW": -1.03, "RPBE": -0.99}}, {"step": "HCl* → HCl(g)", "times": "5", "rev-vdW-DF2": [0.36, 0.36, 10.5, 11.1, 11.4], "r²SCAN+rVV10": [0.43, 0.43, 9.8, 10.4, 10.9], "optB88-vdW": [0.37, 0.37, 10.4, 11.0, 11.3], "RPBE": [-0.06, 0.0, 13.0, 13.1, 13.1], "log10_prefactor": 14.2}, {"step": "Cl* + OH* → HCl* + O*", "times": "5", "note": "Its lowest proposed path had no saddle. Any further barrier is the height of a pose on that path over the lowest one.", "rev-vdW-DF2": [1.37, 1.37, 1.0, 3.4, 5.0], "r²SCAN+rVV10": [1.51, 1.51, -0.5, 2.2, 4.0], "optB88-vdW": [1.35, 1.35, 1.2, 3.6, 5.2], "RPBE": [1.16, 1.16, 2.9, 4.9, 6.3], "log10_prefactor": 15.4}, {"step": "H* + O* → OH*", "times": "5", "rev-vdW-DF2": [1.12, 1.76, -4.9, -1.6, 0.7], "r²SCAN+rVV10": [1.17, 1.86, -5.9, -2.5, 0.0], "optB88-vdW": [1.12, 1.82, -5.4, -2.1, 0.3], "RPBE": [1.11, 1.74, -4.6, -1.4, 0.8], "bonds_at_the_saddle": "O–H 1.16 Å", "log10_prefactor": 13.9}]}, {"dose": "NH3", "sum": "5/3 NH3(g) → 5/6 N2(g) + 5 H*", "steps": [{"step": "NH3(g) → NH3*", "times": "5/3", "rev-vdW-DF2": [-1.12, 0.0, 5.3, 5.2, 5.2], "r²SCAN+rVV10": [-1.21, 0.0, 5.3, 5.2, 5.2], "optB88-vdW": [-1.12, 0.0, 5.3, 5.2, 5.2], "RPBE": [-0.67, 0.0, 5.3, 5.2, 5.2]}, {"step": "NH3* → NH2* + H*", "times": "5/3", "rev-vdW-DF2": [-0.83, 0.76, 5.8, 6.9, 7.7], "r²SCAN+rVV10": [-0.9, 0.78, 5.7, 6.8, 7.6], "optB88-vdW": [-0.82, 0.82, 5.2, 6.4, 7.3], "RPBE": [-0.65, 0.92, 4.1, 5.5, 6.5], "bonds_at_the_saddle": "N–H 1.33 Å", "log10_prefactor": 13.6}, {"step": "NH2* → NH* + H*", "times": "5/3", "rev-vdW-DF2": [-0.92, 0.52, 9.3, 10.0, 10.5], "r²SCAN+rVV10": [-1.03, 0.5, 9.5, 10.1, 10.6], "optB88-vdW": [-0.89, 0.59, 8.5, 9.3, 9.9], "RPBE": [-0.81, 0.62, 8.2, 9.1, 9.7], "bonds_at_the_saddle": "N–H 1.27 Å", "log10_prefactor": 14.5}, {"step": "NH* → H* + N*", "times": "5/3", "rev-vdW-DF2": [-0.2, 1.16, 2.6, 4.5, 5.9], "r²SCAN+rVV10": [-0.25, 1.21, 2.1, 4.1, 5.5], "optB88-vdW": [-0.2, 1.22, 2.0, 4.0, 5.4], "RPBE": [-0.2, 1.19, 2.4, 4.3, 5.7], "bonds_at_the_saddle": "N–H 1.30 Å", "log10_prefactor": 14.8}, {"step": "2 N* → N2*", "times": "5/6", "rev-vdW-DF2": [1.97, 2.59, -13.7, -8.9, -5.6], "r²SCAN+rVV10": [2.1, 2.78, -15.8, -10.7, -7.0], "optB88-vdW": [2.07, 2.63, -14.1, -9.3, -5.8], "RPBE": [2.01, 2.6, -13.8, -9.0, -5.6], "bonds_at_the_saddle": "N–N 1.82 Å", "log10_prefactor": 13.8}, {"step": "N2* → N2(g)", "times": "5/6", "rev-vdW-DF2": [1.61, 1.61, -0.6, 2.4, 4.4], "r²SCAN+rVV10": [1.8, 1.8, -2.6, 0.7, 3.0], "optB88-vdW": [1.5, 1.5, 0.6, 3.3, 5.2], "RPBE": [0.78, 0.78, 8.3, 9.7, 10.6], "log10_prefactor": 16.5}]}]}, "competing_reactions": {"fastest_steps_of_each_reactant_and_ligand": {"MoCl5*": [{"step": "MoCl5* → MoCl2* + 3 Cl*, with no saddle by assumption", "values": "as above"}, {"step": "MoCl5* → MoCl4* + Cl*", "note": "Its top isn't a converged saddle, but is held where a learned potential's was. In DFT further bonds parted beyond its top.", "rev-vdW-DF2": [-1.35, 0.0, 12.5, 12.5, 12.4], "r²SCAN+rVV10": [-1.32, 0.11, 11.2, 11.4, 11.5], "optB88-vdW": [-1.41, 0.0, 13.0, 12.9, 12.8], "RPBE": [-1.34, 0.0, 13.0, 13.0, 12.9], "log10_prefactor": 12.5}, {"step": "MoCl5* → MoCl5(g)", "rev-vdW-DF2": [6.33, 6.33, -48.5, -36.9, -28.8], "r²SCAN+rVV10": [6.95, 6.95, -55.1, -42.4, -33.4], "optB88-vdW": [6.17, 6.17, -46.8, -35.5, -27.6], "RPBE": [4.09, 4.09, -24.6, -17.2, -12.0], "log10_prefactor": 18.7}], "O2*": [{"step": "O2* → 2 O*", "rev-vdW-DF2": [-6.85, 0.08, 11.6, 11.7, 11.8], "r²SCAN+rVV10": [-7.38, 0.05, 11.9, 12.0, 12.1], "optB88-vdW": [-6.89, 0.08, 11.6, 11.8, 11.9], "RPBE": [-6.29, 0.14, 11.0, 11.2, 11.4], "bonds_at_the_saddle": "O–O 1.30 Å", "log10_prefactor": 12.4}, {"step": "O2* → O2(g)", "rev-vdW-DF2": [1.65, 1.65, -1.2, 1.7, 3.7], "r²SCAN+rVV10": [1.42, 1.42, 1.2, 3.7, 5.4], "optB88-vdW": [1.7, 1.7, -1.8, 1.2, 3.3], "RPBE": [1.24, 1.24, 3.1, 5.3, 6.8], "log10_prefactor": 16.2}], "NH3*": [{"step": "NH3* + N* → NH2* + NH*", "rev-vdW-DF2": [-0.63, 0.58, 7.3, 8.1, 8.7], "r²SCAN+rVV10": [-0.65, 0.62, 7.0, 7.8, 8.4], "optB88-vdW": [-0.62, 0.6, 7.1, 7.9, 8.5], "RPBE": [-0.45, 0.7, 6.1, 7.1, 7.8], "bonds_at_the_saddle": "N–H 1.22 Å, N–H 1.45 Å", "log10_prefactor": 13.2}, {"step": "NH3* → NH2* + H*", "values": "as above"}, {"step": "NH3* → NH3(g)", "rev-vdW-DF2": [1.12, 1.12, 4.3, 6.2, 7.5], "r²SCAN+rVV10": [1.21, 1.21, 3.3, 5.4, 6.8], "optB88-vdW": [1.12, 1.12, 4.3, 6.2, 7.4], "RPBE": [0.67, 0.67, 9.1, 10.2, 10.8], "log10_prefactor": 16.0}]}, "the_precursor_alone": {"about": "One dose and purge of the precursor on the clean face at 400 °C, in rev-vdW-DF2's simulation.", "gases_given_off_less_taken_up_per_nm2": {"MoCl5(g)": -460, "MoCl4(g)": 460, "Cl2(g)": 230, "Cl(g)": 0.0086}, "left_on_each_nm2": {"Cl*": 11}, "doubt": "For its gases to leave at 400 °C, the model's crowding has to weaken their binding: MoCl4's by at least 3.1 eV and Cl2's by at least 3.7 eV. On a real face they may stay, or react in another way.", "one_of_its_routes": "MoCl5(g) → MoCl4(g) + 1/2 Cl2(g)", "steps": [{"step": "MoCl5(g) → MoCl5*", "values": "as above"}, {"step": "MoCl5* → MoCl4* + Cl*", "values": "as above"}, {"step": "MoCl4* → MoCl4(g)", "rev-vdW-DF2": [5.74, 5.74, -42.1, -31.6, -24.3], "r²SCAN+rVV10": [5.91, 5.91, -43.9, -33.1, -25.5], "optB88-vdW": [5.64, 5.64, -41.0, -30.7, -23.5], "RPBE": [3.59, 3.59, -19.2, -12.7, -8.2], "log10_prefactor": 18.9}, {"step": "2 Cl* → Cl2(g)", "times": "1/2", "note": "No minimum was found for Cl2*, whose pieces stand for it.", "rev-vdW-DF2": [6.01, 6.01, -47.2, -36.2, -28.5], "r²SCAN+rVV10": [6.52, 6.52, -52.7, -40.7, -32.3], "optB88-vdW": [6.01, 6.01, -47.2, -36.2, -28.5], "RPBE": [5.07, 5.07, -37.2, -28.0, -21.5], "log10_prefactor": 16.6}]}, "by_thermodynamics": {"about": "Each reactant's most favourable overall reaction by itself or with the film, whatever its rate, among the calculated solids and this network's gases, by rev-vdW-DF2's free energy at 300 °C.", "MoCl5": {"reaction": "3/2 Mo(s) + MoCl5(g) → 5/2 MoCl2(s)", "electronic energy, and free energy at 200, 300 and 400 °C with each gas at 1 bar, in eV": {"rev-vdW-DF2": [-3.11, -1.89, -1.65, -1.41], "r²SCAN+rVV10": [-3.41, -2.19, -1.95, -1.71], "optB88-vdW": [-3.35, -2.12, -1.88, -1.64], "RPBE": [-1.74, -0.52, -0.28, -0.04]}, "agreement": "The functionals agree on the sign at 300 °C, where they differ by up to 1.67 eV, or 116% of its mean size."}, "O2": {"reaction": "Mo(s) + O2(g) → MoO2(s)", "electronic energy, and free energy at 200, 300 and 400 °C with each gas at 1 bar, in eV": {"rev-vdW-DF2": [-6.27, -5.32, -5.13, -4.94], "r²SCAN+rVV10": [-6.48, -5.53, -5.34, -5.15], "optB88-vdW": [-6.56, -5.61, -5.42, -5.23], "RPBE": [-5.19, -4.23, -4.04, -3.86]}, "agreement": "The functionals agree on the sign at 300 °C, where they differ by up to 1.38 eV, or 28% of its mean size."}, "NH3": {"reaction": "2 Mo(s) + NH3(g) → Mo2N(s) + 3/2 H2(g)", "electronic energy, and free energy at 200, 300 and 400 °C with each gas at 1 bar, in eV": {"rev-vdW-DF2": [-0.29, -0.78, -0.82, -0.86], "r²SCAN+rVV10": [-0.12, -0.61, -0.64, -0.69], "optB88-vdW": [-0.35, -0.84, -0.88, -0.92], "RPBE": [0.37, -0.12, -0.16, -0.2]}, "agreement": "The functionals agree on the sign at 300 °C, where they differ by up to 0.72 eV, or 115% of its mean size."}}, "decomposition_in_the_gas": {"method": "Single points in Gaussian bases in our DFT code, on PBE0-D3(BJ) structures, for the single steps that a search with the learned potential OrbMol-v2 found likeliest. Saddles have transition-state theory's rates, and bonds that break without one a ceiling, from rejoining at every collision. The rates are for 10 Pa of the vapour in 100 Pa of N2, and are forward ones alone, so less is lost where the products rejoin. Surfaces, chains and routes of several steps aren't counted, and can be far faster. Against 5 measured rates of silanes' and aluminium alkyls' eliminations at high pressure, the rates were off by a mean factor of 18.1 in ωB97M-V, 19.8 in PBE0-D3(BJ) and 86.0 in r²SCAN-D4. As free-energy barriers, in ωB97M-V, 8 differences between them of over 0.2 eV (0.68 on average) were 29% off, and 100% had the right sign. So ωB97M-V missed our pass mark (tenfold, with differences under 50% off and 85% right in sign). No transition metal's rate was checked, nor the slowing at low pressure. These rates aren't in the simulation.", "MoCl5": {"fastest_at_400_°C": "MoCl5 → MoCl4 + Cl", "log10 of a ceiling on the calculated channels' forward rate per second at 200, 300 and 400 °C": {"ωB97M-V": [-2.2, 0.4, 2.0], "PBE0-D3(BJ)": [-3.7, -0.8, 1.1], "r²SCAN-D4": [-5.9, -2.4, -0.1], "ωB97M(2)": [-4.0, -1.0, 0.9], "CCSD(T)": [-3.0, -0.3, 1.5]}}, "O2": {"fastest_at_400_°C": "O2 → 2 O", "log10 of a ceiling on the calculated channels' forward rate per second at 200, 300 and 400 °C": {"ωB97M-V": [-48.3, -38.7, -32.0], "PBE0-D3(BJ)": [-49.1, -39.4, -32.5], "r²SCAN-D4": [-51.4, -41.2, -34.1], "ωB97M(2)": [-47.9, -38.4, -31.7], "CCSD(T)": [-45.8, -36.6, -30.2]}}, "NH3": {"fastest_at_400_°C": "NH3 → NH2 + H", "log10 of a ceiling on the calculated channels' forward rate per second at 200, 300 and 400 °C": {"ωB97M-V": [-38.2, -29.6, -23.6], "PBE0-D3(BJ)": [-36.8, -28.6, -22.7], "r²SCAN-D4": [-36.3, -28.1, -22.3], "ωB97M(2)": [-38.4, -29.8, -23.8], "CCSD(T)": [-37.9, -29.4, -23.5]}}}}, "simulated_growth": {"about": "Simulated every 25 °C. Growth is the metal's atoms a nm² in the last cycle, and counts from 0.15. It's unlimited, as in chemical vapour deposition, if it's over 30 or if a dose of the precursor by itself still deposits over a quarter as much after 200 to 1,900 s of it, on the shared steps, which lack any traps or routes that this cycle's add. That deposit may then still be changing, by tenfold or more. What one reactant deposits otherwise is named at about that share, and etching is a net loss of the metal. Such rates assume an endless supply of gas. Self-limited growth needn't be saturated, since the cycle may clear the residues that stop a reactant by itself. A window is where growth is self-limited, the metal's share of the deposit is within 9 at.% of the film's, the precursor doesn't go on depositing with its residues, and no foreign solid is named. One is named only if it's favoured at the end of every dose (in unlimited growth, of the precursor's), among the elements and the incomplete set of compounds, nearly all binary, that were calculated. The face also has to hold over one atom a nm² of each of its foreign elements, even if only in whole ligands, so a solid may be favoured within a window too. Of several, the one that gains most for each of its atoms is named, though another may be more stable. All four functionals put every checked deposition from a halide, a carbonyl or RuO4 too far uphill, by about half of its enthalpy's mean size, so a lack of growth, or etching, may be false even where they agree.", "doubt": "MoCl4 leaves as fast as its vapour pressure in the model allows at 50 °C in optB88-vdW. That rate is an upper bound, and the pressure can be several powers of ten off, so any etching, onset or end of growth there is unsure. Near or below the simulated amounts of O*, DFT's layers rebuild the face or react, so their saturation is unsure, and a real face may go on reacting.", "rev-vdW-DF2": {"outcomes": {"50 to 650 °C": "no growth of Mo, with solid MoO2 favoured"}, "°C": [100, 150, 200, 250, 300, 350, 400], "Mo in a cycle": [0, 0, 0, 0, 0, 0, 0], "Mo from the precursor alone": [0, 0, 0, 0, 0, 0, 0], "at_400_°C_where_the_cycles_give_no_growth": {"left_on_each_nm2": {"O*": 15, "N*": 8.7}}}, "r²SCAN+rVV10": {"outcomes": {"50 to 650 °C": "no growth of Mo, with solid MoO2 favoured"}, "°C": [100, 150, 200, 250, 300, 350, 400], "Mo in a cycle": [0, 0, 0, 0, 0, 0, 0], "Mo from the precursor alone": [0, 0, 0, 0, 0, 0, 0], "at_400_°C_where_the_cycles_give_no_growth": {"left_on_each_nm2": {"O*": 15, "N*": 10}}}, "optB88-vdW": {"outcomes": {"50 to 650 °C": "no growth of Mo, with solid MoO2 favoured"}, "°C": [100, 150, 200, 250, 300, 350, 400], "Mo in a cycle": [0, 0, 0, 0, 0, 0, 0], "Mo from the precursor alone": [0, 0, 0, 0, 0, 0, 0], "at_400_°C_where_the_cycles_give_no_growth": {"left_on_each_nm2": {"O*": 16, "N*": 8.1}}}, "RPBE": {"outcomes": {"50 to 650 °C": "no growth of Mo, with solid Mo4O11 favoured"}, "°C": [100, 150, 200, 250, 300, 350, 400], "Mo in a cycle": [0, 0, 0, 0, 0, 0, 0], "Mo from the precursor alone": [0, 0, 0, 0, 0, 0, -0.21], "at_400_°C_where_the_cycles_give_no_growth": {"left_on_each_nm2": {"O*": 14, "N*": 7.8}}}, "rev-vdW-DF2, if every adsorbate crowds every other": {"50 to 650 °C": "no growth of Mo, with solid MoO2 favoured"}, "rev-vdW-DF2, if a metal atom can join or leave the film with one halogen, as at a kink": {"50 to 650 °C": "no growth of Mo, with solid MoO2 favoured"}}, "one_simulated_cycle": {"about": "Cycle 3 of rev-vdW-DF2's simulation at 400 °C, on each nm². Only the largest amounts are given.", "doses": [{"dose": "MoCl5", "gases_given_off_less_taken_up": {"N2(g)": 0.18, "O2(g)": 0.0087}, "left_after_its_purge": {"O*": 15, "N*": 8.3}}, {"dose": "O2", "gases_given_off_less_taken_up": {"N2(g)": 0.12, "O2(g)": -0.049}, "left_after_its_purge": {"O*": 15, "N*": 8.1}}, {"dose": "NH3", "gases_given_off_less_taken_up": {"H2(g)": 2.7, "NH3(g)": -1.8, "N2(g)": 0.61, "O2(g)": 0.04}, "left_after_its_purge": {"O*": 15, "N*": 8.7}}]}, "simulated_window_up_to_400_°C": {"rev-vdW-DF2": "none", "r²SCAN+rVV10": "none", "optB88-vdW": "none", "RPBE": "none", "agreement": "No functional has one.", "rev-vdW-DF2, if every adsorbate crowds every other": "none", "rev-vdW-DF2, if the steps whose tops weren't found have no barrier": "none", "rev-vdW-DF2, if a metal atom can join or leave the film with one halogen, as at a kink": "none"}}